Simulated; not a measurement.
{"material": "amorphous Ga₀.₇Ti₀.₃O₁.₆₅ on InGaAs₂", "family": "amorphous insulators on silicon, germanium and other cubic channels", "design": {"channel": "InGaAs2", "host": "Ga", "guest": "Ti", "share": 0.3, "nitrogen": 0}, "what": "one periodic stack of amorphous Ga₀.₇Ti₀.₃O₁.₆₅ and InGaAs₂(001), with two interfaces", "formula": "Ga66In24Ti18As40O111", "method": "A stack is periodic, with two abrupt interfaces on InGaAs₂(001), and has no native oxide, interlayer, hydrogen or fixed charge. Both of the channel's faces end in Ga and In. The insulator has just enough extra anions to take the electrons of the faces' cut bonds. The channel is an unstrained, ordered cell of eight atoms, and not a random alloy. The insulator was melted and quenched between the faces by the learned potential PET-MAD, with every mass set to 25 u, under restraints that keep the channel whole, its back bonds free of anions, the anions apart and the film unpolarised. Then r²SCAN relaxed it for up to about eight steps at one k-point, with the channel's inner planes held, and lined up the two sides by the potentials at their atoms. The insulator's edges are medians over 6 cells of the glass alone, which PET-MAD quenched and r²SCAN relaxed. They are from PBE0 with 1/ε∞ of exact exchange, in one snapshot of PET-MAD's zero-point and 300 K vibrations. The channel's edges are HSE06's at r²SCAN's lattice, with the valence edge raised as spin–orbit coupling raises r²SCAN's. The code is our DFT code, but for the channel's lattice and spin–orbit shift and the glass's ε∞, which are VASP's.", "check_against_measurements": {"summary": "This method failed its check, against internal photoemission from one group on 12 channels and photoemission from seven groups on silicon. Between channels, a change in the insulator's conduction edge over the channel's valence edge was 0.68 eV off (root mean square), where 0.5 was allowed and predicting no change gives 0.70. A change of insulator was 0.69 eV off for electrons, against 0.64, and 0.87 for holes, against 0.92. Without silica, both were about twice as far off as predicting no change. Against internal photoemission, the conduction edges of insulators other than silica lay 0.5 eV too low on silicon, on average, and 0.5 eV too high on germanium. Barriers for holes were 0.7 eV too high on average, and Al₂O₃'s and HfO₂'s on silicon 0.9 to 2.3 eV too high. Nine of the alloy channels weren't compared, SiGe among them. The channel's gap, which the barrier for electrons subtracts, is unchecked, as are the density, the permittivity and the bonds.", "properties": {}}, "caveats": ["The potential feels no long-range field, and it sets where the ions near the interface end up, and so the interface's dipole. Melting eight pairs again in r²SCAN moved their mean barriers by up to 0.7 eV, and the standard errors leave that out.", "A stack has a gap if r²SCAN gives it over 0.3 eV at its one k-point. The others are averaged in, and the mean is unsound if they are the majority.", "By our own rule, a cell is partly crystallised if its cations' strongest Bragg peak is over half a perfect crystal's. Glassy ones have 0.15 to 0.4 of it, and some lie between.", "The hybrid's gaps of these glasses can miss those of real films by about 2 eV either way. Silica's is 9.9 eV against a measured 8.9 (Afanas'ev and Stesmans, 2000)."], "this_stack": {"electron_barrier_ev": 1.575, "hole_barrier_ev": 3.128, "r2scan_gap_at_one_k_point_ev": 1.318}, "mean_of_all_stacks": {"electron_barrier_ev": 1.625, "hole_barrier_ev": 3.078, "percent_with_a_gap": 100.0}, "partly_crystallised": false, "strongest_bragg_peak_of_the_cations": 0.182, "mean_atom_of_the_channel_faces": {"bonds_to_insulator_anions": 2.312, "bonds_to_insulator_cations": 0.312, "bonds_along_the_face": 0.0, "share_with_under_four_bonds": 0.0}, "largest_force_left_ev_angstrom": 0.488, "quench_ps": 14.1, "structure_from_learned_potential": {"lattice_angstrom": [[11.782, 0.0, 0.0], [0.0, 11.782, 0.0], [0.0, 0.0, 33.847]], "sites_fractional": [["Ga", 0.0298, 0.0698, 0.4446], ["In", 0.2588, 0.2708, 0.4357], ["Ga", 0.0168, 0.5203, 0.4274], ["In", 0.2272, 0.7435, 0.4276], ["Ga", 0.5219, 0.0239, 0.4323], ["In", 0.7346, 0.2184, 0.4404], ["Ga", 0.5011, 0.5016, 0.4358], ["In", 0.6922, 0.7358, 0.4444], ["As", 0.1162, 0.3756, 0.3887], ["As", 0.3957, 0.1432, 0.3912], ["As", 0.1002, 0.8855, 0.3914], ["As", 0.3889, 0.629, 0.3918], ["As", 0.621, 0.3699, 0.3961], ["As", 0.8906, 0.1301, 0.3945], ["As", 0.6056, 0.8706, 0.3904], ["As", 0.8684, 0.6361, 0.3964], ["Ga", 0.9997, 0.2509, 0.3471], ["In", 0.2514, 0.001, 0.3511], ["Ga", 0.9967, 0.7519, 0.3497], ["In", 0.2545, 0.5038, 0.3477], ["Ga", 0.5075, 0.2582, 0.3472], ["In", 0.7528, 0.9958, 0.3502], ["Ga", 0.497, 0.7499, 0.3462], ["In", 0.753, 0.5008, 0.3505], ["As", 0.1151, 0.125, 0.3046], ["As", 0.385, 0.375, 0.3046], ["As", 0.1151, 0.625, 0.3046], ["As", 0.385, 0.875, 0.3046], ["As", 0.6151, 0.125, 0.3046], ["As", 0.885, 0.375, 0.3046], ["As", 0.6151, 0.625, 0.3046], ["As", 0.885, 0.875, 0.3046], ["Ga", 0.0, 0.0, 0.2611], ["In", 0.25, 0.25, 0.2611], ["Ga", 0.0, 0.5, 0.2611], ["In", 0.25, 0.75, 0.2611], ["Ga", 0.5, 0.0, 0.2611], ["In", 0.75, 0.25, 0.2611], ["Ga", 0.5, 0.5, 0.2611], ["In", 0.75, 0.75, 0.2611], ["As", 0.1151, 0.375, 0.2176], ["As", 0.385, 0.125, 0.2176], ["As", 0.1151, 0.875, 0.2176], ["As", 0.385, 0.625, 0.2176], ["As", 0.6151, 0.375, 0.2176], ["As", 0.885, 0.125, 0.2176], ["As", 0.6151, 0.875, 0.2176], ["As", 0.885, 0.625, 0.2176], ["Ga", 0.0, 0.25, 0.174], ["In", 0.25, 0.0, 0.174], ["Ga", 0.0, 0.75, 0.174], ["In", 0.25, 0.5, 0.174], ["Ga", 0.5, 0.25, 0.174], ["In", 0.75, 0.0, 0.174], ["Ga", 0.5, 0.75, 0.174], ["In", 0.75, 0.5, 0.174], ["As", 0.1151, 0.125, 0.1305], ["As", 0.385, 0.375, 0.1305], ["As", 0.1151, 0.625, 0.1305], ["As", 0.385, 0.875, 0.1305], ["As", 0.6151, 0.125, 0.1305], ["As", 0.885, 0.375, 0.1305], ["As", 0.6151, 0.625, 0.1305], ["As", 0.885, 0.875, 0.1305], ["Ga", 0.0121, 0.9883, 0.0882], ["In", 0.2605, 0.2438, 0.0856], ["Ga", 0.0008, 0.4972, 0.0868], ["In", 0.2512, 0.7526, 0.0866], ["Ga", 0.5098, 0.9892, 0.0852], ["In", 0.7547, 0.2481, 0.0867], ["Ga", 0.5084, 0.4929, 0.0896], ["In", 0.7557, 0.7501, 0.0834], ["As", 0.12, 0.3733, 0.0448], ["As", 0.4083, 0.1244, 0.0412], ["As", 0.1389, 0.889, 0.0383], ["As", 0.378, 0.6031, 0.0501], ["As", 0.6405, 0.3983, 0.0438], ["As", 0.885, 0.1001, 0.048], ["As", 0.6142, 0.8626, 0.0379], ["As", 0.8998, 0.6243, 0.0394], ["Ga", 0.0148, 0.2174, 0.0135], ["In", 0.2621, 0.0371, 0.9889], ["Ga", 0.0393, 0.7421, 0.9998], ["In", 0.2455, 0.5042, 0.9967], ["Ga", 0.5549, 0.2489, 0.0067], ["In", 0.7401, 0.0085, 0.997], ["Ga", 0.4732, 0.6933, 0.9963], ["In", 0.7564, 0.5286, 0.9871], ["Ga", 0.569, 0.8322, 0.5649], ["Ga", 0.8634, 0.9232, 0.7638], ["O", 0.0083, 0.1765, 0.4881], ["Ga", 0.878, 0.9666, 0.5867], ["Ga", 0.8959, 0.3099, 0.7033], ["Ga", 0.0106, 0.7343, 0.6204], ["O", 0.828, 0.9381, 0.5358], ["Ga", 0.0441, 0.2138, 0.7755], ["O", 0.8454, 0.9704, 0.642], ["Ga", 0.7363, 0.6844, 0.7172], ["Ti", 0.5168, 0.1689, 0.9215], ["Ga", 0.2759, 0.1685, 0.5629], ["O", 0.5312, 0.7627, 0.9078], ["O", 0.0851, 0.9783, 0.665], ["O", 0.6469, 0.0505, 0.7], ["O", 0.4281, 0.1579, 0.5896], ["Ti", 0.7946, 0.2322, 0.9409], ["O", 0.424, 0.8232, 0.5501], ["Ga", 0.1049, 0.6608, 0.8439], ["O", 0.1139, 0.2035, 0.5582], ["O", 0.5513, 0.8572, 0.6984], ["O", 0.9919, 0.7241, 0.8713], ["Ga", 0.4368, 0.8574, 0.4987], ["Ti", 0.543, 0.6096, 0.917], ["Ga", 0.5158, 0.7099, 0.7764], ["O", 0.0371, 0.9634, 0.4867], ["Ti", 0.4754, 0.4933, 0.6627], ["O", 0.922, 0.1923, 0.8101], ["Ti", 0.7498, 0.7022, 0.6109], ["Ga", 0.2693, 0.9993, 0.4755], ["O", 0.4237, 0.5402, 0.8925], ["O", 0.6635, 0.2243, 0.814], ["Ga", 0.1295, 0.8267, 0.6847], ["O", 0.4662, 0.9728, 0.6385], ["O", 0.4284, 0.0078, 0.4764], ["Ti", 0.4405, 0.8794, 0.9269], ["Ga", 0.5959, 0.572, 0.5254], ["Ga", 0.2507, 0.6635, 0.9301], ["Ti", 0.6349, 0.9313, 0.7386], ["O", 0.9952, 0.751, 0.6759], ["O", 0.1354, 0.1642, 0.9781], ["O", 0.9078, 0.1883, 0.6673], ["O", 0.872, 0.1354, 0.5877], ["O", 0.1208, 0.6198, 0.4501], ["O", 0.4525, 0.66, 0.8244], ["O", 0.7555, 0.8419, 0.7311], ["Ga", 0.9871, 0.2427, 0.5854], ["O", 0.4229, 0.8349, 0.9759], ["O", 0.591, 0.8304, 0.4889], ["Ti", 0.9606, 0.2953, 0.8565], ["Ga", 0.2514, 0.794, 0.7684], ["Ti", 0.5231, 0.2441, 0.7978], ["O", 0.7969, 0.5526, 0.6061], ["O", 0.1771, 0.5828, 0.8878], ["Ti", 0.9425, 0.0345, 0.6768], ["Ga", 0.6984, 0.953, 0.4986], ["O", 0.4961, 0.3908, 0.8122], ["O", 0.0071, 0.7296, 0.5113], ["O", 0.0941, 0.3142, 0.8902], ["Ga", 0.3957, 0.2741, 0.7191], ["Ti", 0.0916, 0.4704, 0.7595], ["Ga", 0.7393, 0.4364, 0.6448], ["O", 0.5495, 0.0085, 0.9296], ["O", 0.6052, 0.264, 0.5566], ["Ga", 0.4767, 0.3532, 0.5697], ["Ga", 0.7903, 0.4821, 0.8978], ["O", 0.7871, 0.3413, 0.6018], ["O", 0.695, 0.1879, 0.9862], ["O", 0.7898, 0.2418, 0.7388], ["O", 0.309, 0.9345, 0.7755], ["O", 0.7694, 0.2557, 0.4969], ["O", 0.6247, 0.5059, 0.6704], ["O", 0.9327, 0.8211, 0.7924], ["Ga", 0.5439, 0.9694, 0.8262], ["Ga", 0.2546, 0.345, 0.8024], ["Ti", 0.2821, 0.0782, 0.7873], ["O", 0.3852, 0.4181, 0.4602], ["Ti", 0.7562, 0.3333, 0.5409], ["O", 0.1213, 0.781, 0.7401], ["Ga", 0.9902, 0.7093, 0.7619], ["O", 0.5988, 0.6154, 0.9708], ["Ti", 0.0771, 0.5952, 0.507], ["Ga", 0.9587, 0.5855, 0.6845], ["Ga", 0.6946, 0.0283, 0.9011], ["O", 0.2367, 0.0552, 0.5254], ["O", 0.2995, 0.4095, 0.8486], ["O", 0.8658, 0.4473, 0.68], ["O", 0.7124, 0.4694, 0.5297], ["O", 0.6634, 0.194, 0.9053], ["O", 0.9475, 0.2731, 0.9663], ["O", 0.2286, 0.7436, 0.8215], ["O", 0.0343, 0.9807, 0.5726], ["Ga", 0.0952, 0.2818, 0.9437], ["O", 0.1469, 0.648, 0.9722], ["O", 0.1887, 0.0935, 0.4425], ["Ga", 0.075, 0.072, 0.527], ["O", 0.1483, 0.1105, 0.7634], ["O", 0.0149, 0.3273, 0.7385], ["Ga", 0.7825, 0.1669, 0.7873], ["O", 0.4203, 0.9178, 0.859], ["O", 0.2326, 0.5591, 0.5166], ["O", 0.8554, 0.5837, 0.9333], ["O", 0.8857, 0.2199, 0.8935], ["O", 0.6435, 0.8438, 0.6141], ["O", 0.7556, 0.385, 0.9416], ["O", 0.8796, 0.7841, 0.5958], ["Ga", 0.4363, 0.5006, 0.8415], ["O", 0.0293, 0.5393, 0.5553], ["O", 0.3715, 0.6073, 0.9599], ["O", 0.4684, 0.4124, 0.6182], ["O", 0.8801, 0.6336, 0.7319], ["O", 0.3389, 0.2418, 0.773], ["Ga", 0.7768, 0.1958, 0.6275], ["O", 0.4682, 0.4808, 0.5345], ["O", 0.147, 0.8068, 0.6193], ["O", 0.3348, 0.3126, 0.5485], ["O", 0.4249, 0.1769, 0.8802], ["O", 0.2384, 0.4588, 0.7661], ["O", 0.6546, 0.5491, 0.8883], ["O", 0.0976, 0.3266, 0.8109], ["O", 0.1926, 0.3383, 0.4897], ["O", 0.605, 0.9867, 0.5447], ["O", 0.0188, 0.3587, 0.6185], ["O", 0.9303, 0.3435, 0.5451], ["O", 0.558, 0.8664, 0.7837], ["O", 0.232, 0.084, 0.8381], ["Ti", 0.4125, 0.7698, 0.6927], ["O", 0.9318, 0.0174, 0.7286], ["O", 0.6741, 0.9709, 0.8539], ["O", 0.292, 0.8409, 0.4749], ["Ga", 0.3594, 0.7677, 0.8519], ["O", 0.5891, 0.597, 0.4697], ["O", 0.9574, 0.8012, 0.9594], ["O", 0.6546, 0.0911, 0.6191], ["O", 0.5429, 0.2465, 0.742], ["O", 0.8048, 0.8586, 0.4678], ["O", 0.4258, 0.6473, 0.6635], ["O", 0.2416, 0.0773, 0.6103], ["Ti", 0.3157, 0.435, 0.5096], ["Ga", 0.572, 0.1159, 0.5721], ["O", 0.0815, 0.5441, 0.7154], ["O", 0.8845, 0.4253, 0.8599], ["O", 0.8001, 0.0418, 0.9399], ["O", 0.9939, 0.4679, 0.4799], ["O", 0.0521, 0.5949, 0.7964], ["Ga", 0.6603, 0.2064, 0.7098], ["O", 0.4665, 0.0914, 0.8045], ["O", 0.3056, 0.7851, 0.9031], ["Ga", 0.3313, 0.0519, 0.8762], ["O", 0.6198, 0.6398, 0.7477], ["Ga", 0.374, 0.1004, 0.6389], ["O", 0.2094, 0.397, 0.9463], ["Ga", 0.2103, 0.429, 0.8921], ["Ga", 0.0345, 0.3263, 0.5021], ["Ti", 0.6088, 0.9606, 0.6497], ["O", 0.6402, 0.6875, 0.5612], ["Ga", 0.9278, 0.8569, 0.5014], ["O", 0.4045, 0.4154, 0.7012], ["Ga", 0.1428, 0.9594, 0.6116], ["O", 0.284, 0.8426, 0.6857], ["O", 0.6958, 0.281, 0.6654], ["Ti", 0.947, 0.4738, 0.5936], ["O", 0.3682, 0.1571, 0.6874], ["O", 0.0061, 0.5804, 0.6307], ["Ga", 0.9437, 0.7044, 0.9197], ["O", 0.3817, 0.7242, 0.746], ["O", 0.3202, 0.0073, 0.9292], ["O", 0.7397, 0.0194, 0.7753], ["O", 0.6543, 0.0647, 0.4598], ["O", 0.752, 0.6981, 0.6634], ["O", 0.4736, 0.2609, 0.9606]]}, "structure_after_r2scan": {"lattice_angstrom": [[11.782, 0.0, 0.0], [0.0, 11.782, 0.0], [0.0, 0.0, 33.847]], "sites_fractional": [["Ga", 0.0152, 0.0723, 0.4447], ["In", 0.2472, 0.2715, 0.4358], ["Ga", 0.0054, 0.5208, 0.4279], ["In", 0.2144, 0.7415, 0.4289], ["Ga", 0.5096, 0.0244, 0.4323], ["In", 0.7214, 0.2181, 0.4398], ["Ga", 0.4863, 0.5016, 0.4366], ["In", 0.6763, 0.7354, 0.4451], ["As", 0.1076, 0.3772, 0.389], ["As", 0.387, 0.1445, 0.3911], ["As", 0.0926, 0.885, 0.3912], ["As", 0.3802, 0.6319, 0.3926], ["As", 0.6108, 0.3716, 0.3964], ["As", 0.8812, 0.134, 0.3941], ["As", 0.5973, 0.8717, 0.3905], ["As", 0.8611, 0.6396, 0.3967], ["Ga", 0.9969, 0.2495, 0.3469], ["In", 0.2478, 0.9975, 0.3513], ["Ga", 0.9939, 0.7492, 0.3494], ["In", 0.2512, 0.5012, 0.3481], ["Ga", 0.504, 0.2564, 0.3472], ["In", 0.7495, 0.9935, 0.3508], ["Ga", 0.4937, 0.7475, 0.3462], ["In", 0.75, 0.4992, 0.3511], ["As", 0.1151, 0.125, 0.3046], ["As", 0.385, 0.375, 0.3046], ["As", 0.1151, 0.625, 0.3046], ["As", 0.385, 0.875, 0.3046], ["As", 0.6151, 0.125, 0.3046], ["As", 0.885, 0.375, 0.3046], ["As", 0.6151, 0.625, 0.3046], ["As", 0.885, 0.875, 0.3046], ["Ga", 0.0, 0.0, 0.2611], ["In", 0.25, 0.25, 0.2611], ["Ga", 0.0, 0.5, 0.2611], ["In", 0.25, 0.75, 0.2611], ["Ga", 0.5, 0.0, 0.2611], ["In", 0.75, 0.25, 0.2611], ["Ga", 0.5, 0.5, 0.2611], ["In", 0.75, 0.75, 0.2611], ["As", 0.1151, 0.375, 0.2176], ["As", 0.385, 0.125, 0.2176], ["As", 0.1151, 0.875, 0.2176], ["As", 0.385, 0.625, 0.2176], ["As", 0.6151, 0.375, 0.2176], ["As", 0.885, 0.125, 0.2176], ["As", 0.6151, 0.875, 0.2176], ["As", 0.885, 0.625, 0.2176], ["Ga", 0.0, 0.25, 0.174], ["In", 0.25, 0.0, 0.174], ["Ga", 0.0, 0.75, 0.174], ["In", 0.25, 0.5, 0.174], ["Ga", 0.5, 0.25, 0.174], ["In", 0.75, 0.0, 0.174], ["Ga", 0.5, 0.75, 0.174], ["In", 0.75, 0.5, 0.174], ["As", 0.1151, 0.125, 0.1305], ["As", 0.385, 0.375, 0.1305], ["As", 0.1151, 0.625, 0.1305], ["As", 0.385, 0.875, 0.1305], ["As", 0.6151, 0.125, 0.1305], ["As", 0.885, 0.375, 0.1305], ["As", 0.6151, 0.625, 0.1305], ["As", 0.885, 0.875, 0.1305], ["Ga", 0.0053, 0.9947, 0.0884], ["In", 0.2579, 0.2438, 0.0862], ["Ga", 0.9956, 0.5027, 0.0876], ["In", 0.2495, 0.7528, 0.0859], ["Ga", 0.5106, 0.9895, 0.0843], ["In", 0.7511, 0.25, 0.0862], ["Ga", 0.5058, 0.4969, 0.09], ["In", 0.7476, 0.7544, 0.0842], ["As", 0.1045, 0.3659, 0.0462], ["As", 0.3993, 0.1225, 0.0411], ["As", 0.1302, 0.8931, 0.0395], ["As", 0.3698, 0.5952, 0.0491], ["As", 0.6334, 0.4014, 0.044], ["As", 0.8708, 0.0947, 0.0463], ["As", 0.6067, 0.8591, 0.0365], ["As", 0.8859, 0.6241, 0.041], ["Ga", 0.9946, 0.2166, 0.0124], ["In", 0.2433, 0.042, 0.9902], ["Ga", 0.9978, 0.7693, 0.0051], ["In", 0.2377, 0.4767, 0.9983], ["Ga", 0.5411, 0.2526, 0.008], ["In", 0.7601, 0.9678, 0.9924], ["Ga", 0.436, 0.6765, 0.9895], ["In", 0.7362, 0.5346, 0.9872], ["Ga", 0.547, 0.8366, 0.5661], ["Ga", 0.8338, 0.9315, 0.7655], ["O", 0.9899, 0.1781, 0.4881], ["Ga", 0.8566, 0.9724, 0.5873], ["Ga", 0.8729, 0.3176, 0.7045], ["Ga", 0.9853, 0.7361, 0.6216], ["O", 0.8094, 0.9425, 0.5363], ["Ga", 0.0227, 0.2285, 0.7765], ["O", 0.8248, 0.9748, 0.6425], ["Ga", 0.705, 0.6928, 0.7192], ["Ti", 0.4879, 0.1806, 0.9237], ["Ga", 0.2555, 0.1705, 0.5628], ["O", 0.5187, 0.7846, 0.9043], ["O", 0.0614, 0.985, 0.6655], ["O", 0.6191, 0.0583, 0.7007], ["O", 0.407, 0.1619, 0.5904], ["Ti", 0.7667, 0.2443, 0.9427], ["O", 0.403, 0.8295, 0.5506], ["Ga", 0.065, 0.6787, 0.8469], ["O", 0.0941, 0.2068, 0.5584], ["O", 0.5229, 0.866, 0.7001], ["O", 0.9689, 0.7507, 0.8791], ["Ga", 0.4193, 0.8625, 0.4992], ["Ti", 0.5534, 0.6326, 0.9096], ["Ga", 0.4841, 0.7214, 0.7787], ["O", 0.0188, 0.9654, 0.4868], ["Ti", 0.4458, 0.501, 0.6626], ["O", 0.8967, 0.2072, 0.8095], ["Ti", 0.724, 0.7079, 0.6127], ["Ga", 0.2531, 0.0021, 0.4753], ["O", 0.4344, 0.5469, 0.8952], ["O", 0.6361, 0.2424, 0.8124], ["Ga", 0.1029, 0.8332, 0.6857], ["O", 0.4426, 0.9781, 0.6385], ["O", 0.4122, 0.0116, 0.4758], ["Ti", 0.4169, 0.8837, 0.927], ["Ga", 0.5771, 0.5749, 0.5265], ["Ga", 0.1982, 0.6768, 0.9304], ["Ti", 0.6056, 0.9415, 0.7402], ["O", 0.9692, 0.7558, 0.6768], ["O", 0.1151, 0.1645, 0.9771], ["O", 0.8811, 0.195, 0.6685], ["O", 0.851, 0.1404, 0.5889], ["O", 0.1075, 0.6194, 0.452], ["O", 0.4197, 0.6706, 0.8265], ["O", 0.7251, 0.8501, 0.7334], ["Ga", 0.9673, 0.2466, 0.5857], ["O", 0.4061, 0.8259, 0.9746], ["O", 0.5722, 0.8334, 0.4888], ["Ti", 0.935, 0.301, 0.8575], ["Ga", 0.2194, 0.807, 0.7706], ["Ti", 0.4951, 0.2558, 0.7967], ["O", 0.7691, 0.5581, 0.6083], ["O", 0.1425, 0.5896, 0.8869], ["Ti", 0.9187, 0.0408, 0.6776], ["Ga", 0.6805, 0.9538, 0.4993], ["O", 0.4536, 0.4009, 0.8108], ["O", 0.9898, 0.7325, 0.5122], ["O", 0.0724, 0.3079, 0.8885], ["Ga", 0.3667, 0.2795, 0.7188], ["Ti", 0.0672, 0.4824, 0.7637], ["Ga", 0.7112, 0.4417, 0.6457], ["O", 0.5181, 0.0197, 0.9303], ["O", 0.5853, 0.2679, 0.558], ["Ga", 0.456, 0.3577, 0.5699], ["Ga", 0.7884, 0.5032, 0.8991], ["O", 0.7675, 0.3483, 0.6027], ["O", 0.6812, 0.2071, 0.9854], ["O", 0.7627, 0.2509, 0.7384], ["O", 0.28, 0.9468, 0.7767], ["O", 0.7457, 0.2627, 0.4964], ["O", 0.5949, 0.5114, 0.6707], ["O", 0.9046, 0.8286, 0.7936], ["Ga", 0.5092, 0.9815, 0.8277], ["Ga", 0.2409, 0.3652, 0.8026], ["Ti", 0.2524, 0.09, 0.7893], ["O", 0.3659, 0.4206, 0.4598], ["Ti", 0.7366, 0.3361, 0.5412], ["O", 0.0921, 0.7906, 0.741], ["Ga", 0.9613, 0.7169, 0.7628], ["O", 0.5706, 0.6175, 0.9648], ["Ti", 0.0557, 0.5959, 0.5087], ["Ga", 0.9292, 0.5921, 0.6865], ["Ga", 0.6628, 0.0407, 0.9021], ["O", 0.2176, 0.0583, 0.525], ["O", 0.2736, 0.4263, 0.8513], ["O", 0.8377, 0.4533, 0.681], ["O", 0.6954, 0.4746, 0.5317], ["O", 0.6334, 0.2048, 0.9063], ["O", 0.9254, 0.2736, 0.9656], ["O", 0.1925, 0.7592, 0.8234], ["O", 0.0129, 0.9841, 0.5729], ["Ga", 0.0704, 0.2785, 0.9423], ["O", 0.0679, 0.6979, 0.9597], ["O", 0.1736, 0.0967, 0.4424], ["Ga", 0.056, 0.074, 0.5271], ["O", 0.1192, 0.1183, 0.7646], ["O", 0.9901, 0.3394, 0.7394], ["Ga", 0.7564, 0.1796, 0.7877], ["O", 0.3861, 0.9282, 0.8596], ["O", 0.2083, 0.5556, 0.52], ["O", 0.8378, 0.6027, 0.9381], ["O", 0.8542, 0.2299, 0.892], ["O", 0.6185, 0.8484, 0.6156], ["O", 0.7384, 0.4011, 0.9392], ["O", 0.8544, 0.7864, 0.597], ["Ga", 0.4101, 0.5112, 0.8445], ["O", 0.9975, 0.5435, 0.5564], ["O", 0.3014, 0.609, 0.9633], ["O", 0.4401, 0.4228, 0.6175], ["O", 0.849, 0.6424, 0.7334], ["O", 0.3084, 0.253, 0.7719], ["Ga", 0.7544, 0.2024, 0.6281], ["O", 0.4495, 0.4829, 0.5341], ["O", 0.1212, 0.8095, 0.621], ["O", 0.3166, 0.3127, 0.5476], ["O", 0.388, 0.187, 0.8846], ["O", 0.2156, 0.4825, 0.7682], ["O", 0.6666, 0.5814, 0.8804], ["O", 0.0812, 0.3433, 0.8093], ["O", 0.1742, 0.3397, 0.4896], ["O", 0.5856, 0.9902, 0.5455], ["O", 0.9963, 0.3625, 0.619], ["O", 0.9092, 0.3428, 0.5451], ["O", 0.5258, 0.8789, 0.785], ["O", 0.2034, 0.0961, 0.8398], ["Ti", 0.3846, 0.7766, 0.6954], ["O", 0.9042, 0.0191, 0.7288], ["O", 0.6405, 0.9888, 0.854], ["O", 0.2761, 0.8438, 0.475], ["Ga", 0.3243, 0.7788, 0.8527], ["O", 0.5738, 0.5971, 0.4707], ["O", 0.8865, 0.8318, 0.971], ["O", 0.6339, 0.0942, 0.62], ["O", 0.5146, 0.2535, 0.7412], ["O", 0.7872, 0.8578, 0.4689], ["O", 0.3974, 0.6552, 0.6655], ["O", 0.2195, 0.0782, 0.61], ["Ti", 0.2946, 0.4354, 0.5096], ["Ga", 0.5514, 0.1194, 0.5731], ["O", 0.0492, 0.5546, 0.7192], ["O", 0.8815, 0.4419, 0.8621], ["O", 0.7748, 0.049, 0.9381], ["O", 0.977, 0.4687, 0.4802], ["O", 0.0202, 0.6078, 0.7993], ["Ga", 0.6339, 0.2144, 0.7095], ["O", 0.437, 0.1066, 0.8057], ["O", 0.2858, 0.7821, 0.9048], ["Ga", 0.2978, 0.0604, 0.8793], ["O", 0.5849, 0.6514, 0.7485], ["Ga", 0.3495, 0.1043, 0.6391], ["O", 0.1757, 0.3997, 0.9452], ["Ga", 0.172, 0.4357, 0.8917], ["Ga", 0.0159, 0.3272, 0.5025], ["Ti", 0.5836, 0.9659, 0.651], ["O", 0.6181, 0.6919, 0.5624], ["Ga", 0.9099, 0.8593, 0.5021], ["O", 0.3743, 0.4199, 0.7], ["Ga", 0.1192, 0.9619, 0.6125], ["O", 0.2579, 0.8505, 0.6865], ["O", 0.6653, 0.2869, 0.6642], ["Ti", 0.9196, 0.477, 0.5957], ["O", 0.3403, 0.1617, 0.6872], ["O", 0.9791, 0.583, 0.6328], ["Ga", 0.9291, 0.7292, 0.9297], ["O", 0.3501, 0.7359, 0.7486], ["O", 0.2897, 0.0042, 0.9306], ["O", 0.7121, 0.0317, 0.7758], ["O", 0.6416, 0.0651, 0.4601], ["O", 0.725, 0.7048, 0.6655], ["O", 0.4493, 0.2704, 0.964]]}, "definitions": "The barrier for holes is the channel's valence edge less the insulator's, and that for electrons is the insulator's conduction edge less the channel's. By our own rule, the glass's valence edge passes over one filled level for every 20 anions, which in oxides usually puts it 0.2 to 0.7 eV under the highest, and with nitrogen can put it further. Its conduction edge passes over up to as many empty levels that are spread over fewer than ten atoms.", "run_times": ["r²SCAN and HSE06 on the channel's crystal in our DFT code (8 atoms): 279 s on 16 vCPUs (AMD EPYC).", "melt, quench and vibrations of the glass with PET-MAD, 6 runs (114 atoms): 1,312 to 3,942 s each on 4 vCPUs (AMD EPYC, Intel Xeon).", "r²SCAN relaxation of the glass in our DFT code, 6 runs (114 atoms): 257 to 960 s each on 16 vCPUs (AMD EPYC, Intel Xeon).", "levels of the glass in our DFT code, once with HSE06 and twice with dielectric-dependent PBE0, 6 runs (114 atoms): 387 to 901 s each on 16 vCPUs (AMD EPYC, Intel Xeon).", "melt and quench of the insulator on the channel with PET-MAD, 10 runs (259 atoms): 632 to 3,123 s each on 16 vCPUs (AMD EPYC, Intel Xeon).", "r²SCAN relaxation of the stack in our DFT code, 10 runs (259 atoms): 286 to 473 s each on 16 vCPUs (AMD EPYC, Intel Xeon)."]}